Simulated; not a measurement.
{"formula": "Nb3V8Mo", "space_group": "P3m1", "property": "optical response and colour of a metal", "method": {"name": "r²SCAN", "program": "dft", "known_error": "In our tests on 21 metals, its reflectance near 633 nm missed the measured one by 4 percentage points in the median, but by 19 to 28 in copper, TiN and AuAl₂, and in an earlier test by 38 in VN."}, "notes": ["The spectrum is that of independent particles, without local fields or spin–orbit coupling. The free electrons' damping isn't calculated, but taken as 0.1 eV. The transitions between bands are smeared by 0.1 eV, and their lifetimes, which would smooth peaks and dips, are left out.", "A reflectance is a flat surface's at normal incidence, and the colour is that of its mirror reflection in daylight. They and ε are means over polarisations. The film is free-standing and has that mean ε, and the sunlight is AM1.5G. The sphere is far smaller than the wavelength, and a value for a range is a mean over photon energy.", "The lowest plasmon is taken as the first energy at which ε₁ rises through zero with an ε₂ under 2, or under 5 if that zero is sharp. The strongest peak of energy loss can lie far higher. Over 8 eV ε₁ often grazes zero, so the plasmon can be many eV wide, and another zero could have counted. Its energy hasn't been tested against measurement."], "values": {"unscreened_plasma_energy_of_free_electrons_eV": 2.88, "least_unscreened_plasma_energy_over_polarisations_eV": 2.14, "polarisation_of_plasmon_and_onset": "across c", "lowest_plasmon_eV": 10.23, "interband_onset_eV": null, "reflectance_percent": {"450 nm": 61, "550 nm": 64, "633 nm": 63, "650 nm": 63}, "permittivity_at_633_nm": {"ε1": 2.3, "ε2": 40}, "interband_ε2": {"0.5 eV": 66, "0.75 eV": 52, "1 eV": 54, "1.25 eV": 47, "1.5 eV": 47, "2 eV": 39, "3 eV": 20, "5 eV": 12}, "colour_CIELAB": {"L*": 84, "a*": -2, "b*": 2, "C*": 3}, "sunlight_absorbed_by_an_opaque_piece_percent": 37, "daylight_through_a_10_nm_film_percent": 11, "width_of_hyperbolic_range_eV": 0.0, "absorption_of_a_small_sphere_in_water_um2_per_um3": {"400 to 700 nm": 9.5, "700 to 1350 nm": 2.8}, "mean_interband_ε2_from_800_to_2500_nm": 52}, "structure": {"cell": {"a": 5.055, "c": 8.048}, "sites": [["Nb", "1a", 0, 0, 0], ["Nb", "1a", 0, 0, 0.3789], ["Nb", "1b", "1/3", "2/3", 0.5036], ["V", "1c", "2/3", "1/3", 0.4404], ["V", "1c", "2/3", "1/3", 0.9393], ["V", "3d", 0.4974, 0.5026, 0.1869], ["V", "3d", 0.8356, 0.1644, 0.6926], ["Mo", "1b", "1/3", "2/3", 0.8797]], "relaxed_in": "r²SCAN", "starting_structure": "a calculated one from the Alexandria database"}, "ground_state": {"method": "r²SCAN", "program": "dft", "energy_above_hull_meV_per_atom": 19, "magnetic_order": "none"}, "notes_on_the_results": {"notes": ["The free electrons' plasma energy is 2.88 eV (3.2 across c and 2.1 along c). The plasmon is given for light polarised across c, where the crystal conducts best. That polarisation's ε₁ first rises through zero at 0.53 eV, but with an ε₂ of 58 that is too damped to count as a plasmon. The lowest zero that is sharp, or has little loss, is the plasmon at 10.23 eV.", "Up to 8 eV, the mean ε₂ of the transitions between bands has a local peak of 27 at 4.4 eV. For light polarised across c, the ε₂ of the transitions between bands is already over 1 at 0.3 eV, the lowest energy that is looked at, so no onset is given. A clear window, in which it stays under 1 just above the plasmon, is looked for only where the plasmon lies under 5 eV.", "At 633 nm, by axis, ε is 3.5 + 39i across c and −0.21 + 40i along c.", "Between 0.5 and 5 eV, a small sphere of it in water absorbs with its most prominent peak at 3.68 eV, where its cross-section for each volume is 20 μm² per μm³ and ε is −0.72 + 19i for the polarisation that absorbs most. By 5 eV that cross-section has risen further, to 27. The sphere's plasmon needs ε₁ near −3.5 and a small ε₂.", "From 3.89 eV to 4.22 eV, ε₁ is negative for one polarisation and positive for another, and that is the widest of several such stretches. But to count as hyperbolic it has to be larger in size than ε₂ in both, and no such range is 0.05 eV wide. Within that stretch it comes nearest at 3.97 eV, where ε is 0.81 + 21i across c and −0.80 + 21i along c."]}, "run_times": {"this_property": ["r²SCAN single point with independent-particle optics (12 atoms, 450 k-points, 196 bands, k·p interpolation between the k-points): 3.9 min on 4 vCPUs (AMD EPYC)."]}}